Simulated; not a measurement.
{"formula": "LaIn4", "space_group": "Imma", "property": "relaxed structure and formation energy", "method": {"name": "r²SCAN", "program": "dft", "known_error": "On alloys and other crystals with few anions or none in our tests, it missed measured formation enthalpies by 0.05 eV per atom and volumes by 1.5% on average. Its competing phases and elements may have used one too. Put on one zero, their energies agreed within 0.13 meV per atom in nine of ten, but about one magnetic run in fifty ended in another state."}, "notes": ["A learned potential took the relaxation's first steps, and DFT finished it. No distortion of lower symmetry was looked for, except any that an order of spins or orbitals brings, so the crystal may be unstable against one.", "The hull is built from a list of measured and predicted phases of these elements, in the same method. Most of those were relaxed by a learned potential and then loosely by DFT, which in a few left the potential's cell as it was.", "The states at the Fermi level are averaged over about 0.1 eV.", "A label such as In1 counts that element's sites, in the structure's order.", "The formation energy is relative to double hcp La and tetragonal In."], "values": {"formation_energy_eV_per_atom": -0.478, "energy_above_hull_meV_per_atom": 6, "cohesive_energy_eV_per_atom": 3.18, "band_gap_eV": 0.0, "states_at_fermi_level_per_eV_per_atom": 0.43, "unenhanced_sommerfeld_coefficient_mJ_per_K2_per_mol_of_atoms": 1.02, "density_g_per_cm3": 7.43, "volume_Å3_per_atom": 26.72, "magnetic_order": "none", "dimensions_of_bonding": 3, "is_polar": false, "nearest_neighbours_Å": {"In–In": 2.95, "La–In": 3.37}, "neighbours": {"La": "13 In at 3.37 to 3.55 Å", "In1": "8 In (2 at 3.08, 4 at 3.43 and 2 at 3.50 Å) and 4 La at 3.48 Å [cuboctahedron]", "In2": "10 In (4 at 3.23, 4 at 3.43 and 2 at 3.44 Å) and 3 La (1 at 3.37 and 2 at 3.50 Å)", "In3": "7 In at 2.95 to 3.44 Å and 3 La (2 at 3.41 and 1 at 3.55 Å)"}, "lowest_mixture_of_other_formulas": [{"formula": "LaIn3", "space_group": "P6_3/mmc", "share_of_atoms": 0.533, "formation_energy_eV_per_atom": -0.598, "structure_is_by_analogy": true}, {"formula": "LaIn6", "space_group": "P4/nbm", "share_of_atoms": 0.467, "formation_energy_eV_per_atom": -0.353, "structure_is_by_analogy": true}], "energy_above_that_mixture_meV_per_atom": 6}, "structure": {"cell": {"a": 4.91, "b": 7.006, "c": 15.539}, "sites": [["La", "4e", 0, 0.25, 0.3878], ["In", "4a", 0, 0, 0], ["In", "4e", 0, 0.25, 0.6047], ["In", "8h", 0, 0.0308, 0.8025]], "relaxed_in": "r²SCAN", "before_relaxation": {"source": "a calculated one, made by putting other elements into a structure from the Materials Project or the Crystallography Open Database and relaxing it with the learned potential PET-OMat", "space_group": "Imma", "cell": {"a": 4.903, "b": 7.036, "c": 15.753}, "sites": [["La", "4e", 0, 0.25, 0.3878], ["In", "4a", 0, 0, 0], ["In", "4e", 0, 0.25, 0.6041], ["In", "8h", 0, 0.0243, 0.8028]]}}, "notes_on_the_results": {"notes": ["Learned potentials relaxed some other structures of this formula and put them higher, and DFT didn't calculate them. The nearest is in space group I4/mmm, and is estimated to lie about 110 meV per atom higher.", "The relaxed crystal is itself among the listed phases, one from Alexandria.", "No lower state came from starting with parallel or opposed spins."]}, "run_times": {"relaxation_and_ground_state": ["The learned potential PET-MAD, first guess at the structure, which DFT may not use (10 atoms): 17 s on 4 vCPUs (AMD EPYC).", "r²SCAN single point, 7 runs (10 atoms): from 11 s (135 k-points, light settings) to 33 s (135 k-points, spin-polarised, light settings) on 4 vCPUs (AMD EPYC), summing to 2.3 min.", "r²SCAN single point, 4 runs (20 atoms, 64 k-points, spin-polarised, light settings): 11 to 15 s each on 16 vCPUs (AMD EPYC), summing to 53 s.", "r²SCAN relaxation (10 atoms, 144 k-points, 6 steps): 11 s on 16 vCPUs (AMD EPYC).", "r²SCAN single point with band energies (10 atoms, 200 k-points, bands at 162 k-points): 13 s on 16 vCPUs (AMD EPYC).", "Together these used 31 vCPU-minutes."]}}